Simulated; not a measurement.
{"material": "amorphous Sc₀.₇Ga₀.₃O₁.₅ on InGaAs₂", "family": "amorphous insulators on silicon, germanium and other cubic channels", "design": {"channel": "InGaAs2", "host": "Sc", "guest": "Ga", "share": 0.3, "nitrogen": 0}, "what": "one cell of amorphous Sc₀.₇Ga₀.₃O₁.₅", "formula": "Ga13Sc31O66", "method": "Quenched from the melt with the learned potential PET-MAD, which also gave the vibrations, and relaxed with its cell in r²SCAN (our DFT code). The gap with vibrations is from one snapshot, so its difference from the gap at rest is noisy. A gap is at Γ. It passes over one filled level for every 20 anions, and up to as many empty ones that are spread over fewer than ten atoms. Our DFT code is version 0.2.0, and VASP is version 6.6.1, in our patched build r10. PET-MAD gives forces in two ways, as the gradient of its energy and by a quicker direct prediction, which needn't agree with it. This cell was quenched with the gradient, and the glasses in the method's own check against measurements with the direct forces. The optical permittivity is from r²SCAN in VASP.", "check_against_measurements": {"summary": "This method failed its check, against internal photoemission from one group on 12 channels and photoemission from seven groups on silicon. Between channels, a change in the insulator's conduction edge over the channel's valence edge was 0.68 eV off (root mean square), where 0.5 was allowed and predicting no change gives 0.70. A change of insulator was 0.69 eV off for electrons, against 0.64, and 0.87 for holes, against 0.92. Without silica, both were about twice as far off as predicting no change. Against internal photoemission, the conduction edges of insulators other than silica lay 0.5 eV too low on silicon, on average, and 0.5 eV too high on germanium. Barriers for holes were 0.7 eV too high on average, and Al₂O₃'s and HfO₂'s on silicon 0.9 to 2.3 eV too high. Nine of the alloy channels weren't compared, SiGe among them. The channel's gap, which the barrier for electrons subtracts, is unchecked, as are the density, the permittivity and the bonds.", "properties": {}}, "caveats": ["By our own rule, a cell is partly crystallised if its cations' strongest Bragg peak is over half a perfect crystal's. Glassy ones have 0.15 to 0.4 of it, and some lie between.", "The hybrid's gaps of these glasses can miss those of real films by about 2 eV either way. Silica's is 9.9 eV against a measured 8.9 (Afanas'ev and Stesmans, 2000)."], "quench_ps": 14.1, "partly_crystallised": false, "density_g_cm3": 4.163, "optical_permittivity_zz": 4.024, "gap_ev": {"r2scan": 4.058, "hse06": 5.143, "dielectric_dependent_pbe0": 5.872, "dielectric_dependent_pbe0_with_vibrations": 5.711}, "cations": {"Ga": {"anions_around": 4.615, "median_bond_angstrom": 1.901}, "Sc": {"anions_around": 5.968, "median_bond_angstrom": 2.126}}, "largest_force_left_ev_angstrom": 0.018, "structure_from_learned_potential": {"lattice_angstrom": [[11.114, 0.0, 0.0], [0.0, 11.114, 0.0], [0.0, 0.0, 11.114]], "sites_fractional": [["O", 0.5159, 0.7688, 0.2831], ["Sc", 0.9106, 0.9315, 0.817], ["O", 0.0831, 0.0617, 0.4845], ["O", 0.6302, 0.3391, 0.0448], ["O", 0.1021, 0.9373, 0.9003], ["Sc", 0.0488, 0.4139, 0.9987], ["Sc", 0.5705, 0.1928, 0.1379], ["Sc", 0.0965, 0.128, 0.9322], ["Sc", 0.4264, 0.704, 0.4351], ["O", 0.079, 0.4029, 0.4908], ["Sc", 0.2871, 0.3272, 0.8407], ["O", 0.5403, 0.5363, 0.3641], ["O", 0.3039, 0.6064, 0.3421], ["O", 0.7225, 0.1501, 0.8416], ["O", 0.7182, 0.9433, 0.3947], ["O", 0.7595, 0.6757, 0.3514], ["Ga", 0.9808, 0.6662, 0.5102], ["O", 0.3751, 0.0511, 0.501], ["Sc", 0.7402, 0.7453, 0.9778], ["O", 0.2548, 0.1331, 0.3074], ["Ga", 0.6671, 0.0676, 0.4998], ["Ga", 0.5729, 0.6262, 0.2172], ["Sc", 0.7878, 0.399, 0.1157], ["O", 0.2688, 0.1428, 0.8424], ["O", 0.0654, 0.2329, 0.0901], ["O", 0.9129, 0.0479, 0.9829], ["O", 0.3605, 0.8934, 0.0314], ["Sc", 0.3805, 0.447, 0.3067], ["O", 0.5491, 0.782, 0.7802], ["O", 0.7019, 0.6082, 0.8685], ["Sc", 0.2339, 0.9411, 0.4745], ["Ga", 0.3325, 0.5435, 0.0296], ["O", 0.0905, 0.3033, 0.8518], ["O", 0.1933, 0.379, 0.28], ["O", 0.5915, 0.7432, 0.5342], ["Sc", 0.626, 0.9015, 0.2157], ["O", 0.2073, 0.9819, 0.6622], ["Ga", 0.788, 0.2545, 0.3824], ["O", 0.8275, 0.6257, 0.574], ["O", 0.2485, 0.3956, 0.0169], ["Ga", 0.0935, 0.1057, 0.6478], ["O", 0.9772, 0.1017, 0.7615], ["O", 0.9499, 0.8294, 0.4718], ["O", 0.4989, 0.1428, 0.9783], ["Sc", 0.5768, 0.503, 0.9633], ["Sc", 0.1728, 0.6969, 0.2554], ["Ga", 0.4606, 0.7915, 0.9397], ["Ga", 0.7429, 0.0565, 0.9715], ["O", 0.9076, 0.3945, 0.6964], ["O", 0.4115, 0.5955, 0.5988], ["O", 0.8795, 0.3462, 0.9762], ["Sc", 0.5731, 0.2619, 0.852], ["O", 0.4482, 0.2512, 0.7079], ["Sc", 0.3871, 0.0827, 0.6768], ["Sc", 0.7778, 0.5151, 0.7304], ["O", 0.8098, 0.4175, 0.3842], ["O", 0.4612, 0.524, 0.1371], ["O", 0.3746, 0.3351, 0.4587], ["Sc", 0.0951, 0.7097, 0.9575], ["O", 0.7268, 0.914, 0.8843], ["O", 0.9582, 0.0165, 0.2387], ["O", 0.0486, 0.557, 0.9003], ["O", 0.7086, 0.5786, 0.1209], ["Sc", 0.7006, 0.54, 0.4549], ["Ga", 0.3667, 0.0489, 0.9529], ["O", 0.2222, 0.738, 0.8164], ["O", 0.92, 0.7897, 0.9317], ["O", 0.7019, 0.3758, 0.8106], ["O", 0.0203, 0.6207, 0.3523], ["O", 0.1787, 0.2415, 0.6209], ["Sc", 0.8614, 0.2701, 0.8162], ["O", 0.7934, 0.2387, 0.2101], ["Ga", 0.2318, 0.8998, 0.804], ["Sc", 0.8792, 0.6582, 0.2193], ["O", 0.426, 0.2815, 0.2179], ["O", 0.4318, 0.6281, 0.9225], ["Sc", 0.0845, 0.4131, 0.6664], ["O", 0.231, 0.8634, 0.3038], ["O", 0.2667, 0.4542, 0.709], ["O", 0.8238, 0.1355, 0.4964], ["Sc", 0.2453, 0.2543, 0.16], ["Sc", 0.9275, 0.0002, 0.4158], ["O", 0.6822, 0.0467, 0.1187], ["O", 0.482, 0.0354, 0.2433], ["Sc", 0.3165, 0.9768, 0.1947], ["O", 0.0289, 0.7537, 0.1462], ["Sc", 0.7613, 0.7961, 0.5001], ["O", 0.2465, 0.092, 0.0675], ["O", 0.6197, 0.5064, 0.6272], ["O", 0.29, 0.7831, 0.5374], ["O", 0.5803, 0.0305, 0.6389], ["O", 0.7979, 0.8864, 0.6635], ["Sc", 0.2477, 0.6488, 0.6632], ["Ga", 0.6476, 0.9113, 0.7333], ["Sc", 0.1607, 0.2483, 0.4344], ["Ga", 0.5499, 0.6577, 0.6704], ["O", 0.0822, 0.6074, 0.6225], ["Ga", 0.9524, 0.1762, 0.1945], ["O", 0.4538, 0.3995, 0.8853], ["Sc", 0.4307, 0.1703, 0.3728], ["O", 0.5848, 0.7957, 0.0517], ["O", 0.7968, 0.8164, 0.1488], ["O", 0.219, 0.6466, 0.086], ["Sc", 0.4252, 0.4096, 0.6148], ["Sc", 0.944, 0.9015, 0.0988], ["O", 0.9893, 0.2456, 0.3417], ["O", 0.6165, 0.1987, 0.4043], ["Sc", 0.013, 0.4323, 0.3312], ["O", 0.9466, 0.4884, 0.1611], ["O", 0.3951, 0.9495, 0.813]]}, "structure_after_r2scan": {"lattice_angstrom": [[10.873, -0.174, 0.091], [-0.174, 11.412, -0.07], [0.091, -0.07, 10.792]], "sites_fractional": [["O", 0.5202, 0.7774, 0.3105], ["Sc", 0.9381, 0.9134, 0.78], ["O", 0.0806, 0.0649, 0.4868], ["O", 0.6259, 0.3392, 0.0555], ["O", 0.0889, 0.9433, 0.9247], ["Sc", 0.0533, 0.4066, 0.999], ["Sc", 0.5758, 0.1862, 0.1467], ["Sc", 0.0887, 0.1321, 0.9372], ["Sc", 0.4303, 0.7002, 0.453], ["O", 0.0685, 0.4008, 0.486], ["Sc", 0.2818, 0.3187, 0.8237], ["O", 0.5391, 0.5496, 0.3645], ["O", 0.3039, 0.6104, 0.3527], ["O", 0.7145, 0.1661, 0.8478], ["O", 0.7208, 0.9398, 0.3911], ["O", 0.7487, 0.6755, 0.3349], ["Ga", 0.9902, 0.6636, 0.5017], ["O", 0.347, 0.0537, 0.5202], ["Sc", 0.738, 0.769, 0.953], ["O", 0.2533, 0.1441, 0.3097], ["Ga", 0.6715, 0.068, 0.4939], ["Ga", 0.5805, 0.6442, 0.2135], ["Sc", 0.7894, 0.3921, 0.1304], ["O", 0.2558, 0.1361, 0.8295], ["O", 0.0724, 0.2397, 0.0944], ["O", 0.9134, 0.0742, 0.0206], ["O", 0.368, 0.9036, 0.0492], ["Sc", 0.3831, 0.4522, 0.3048], ["O", 0.5668, 0.8244, 0.8364], ["O", 0.6783, 0.6263, 0.8319], ["Sc", 0.216, 0.9224, 0.4944], ["Ga", 0.3453, 0.528, 0.0041], ["O", 0.0811, 0.2985, 0.844], ["O", 0.2004, 0.3814, 0.2752], ["O", 0.6082, 0.7713, 0.6029], ["Sc", 0.6215, 0.9066, 0.2235], ["O", 0.1221, 0.941, 0.6739], ["Ga", 0.7991, 0.2492, 0.376], ["O", 0.8274, 0.6202, 0.5569], ["O", 0.2507, 0.3831, 0.0067], ["Ga", 0.0891, 0.1079, 0.6563], ["O", 0.9662, 0.1008, 0.7752], ["O", 0.9595, 0.8195, 0.4595], ["O", 0.4771, 0.1586, 0.9822], ["Sc", 0.6, 0.5035, 0.9678], ["Sc", 0.183, 0.6944, 0.2461], ["Ga", 0.4556, 0.7922, 0.9715], ["Ga", 0.754, 0.0617, 0.9631], ["O", 0.8968, 0.3888, 0.6861], ["O", 0.4377, 0.6042, 0.6282], ["O", 0.8815, 0.3315, 0.9876], ["Sc", 0.5705, 0.2746, 0.8697], ["O", 0.4483, 0.2594, 0.7163], ["Sc", 0.4066, 0.0871, 0.6849], ["Sc", 0.7686, 0.5069, 0.7106], ["O", 0.8056, 0.4105, 0.3423], ["O", 0.4659, 0.5341, 0.1291], ["O", 0.3843, 0.3467, 0.4627], ["Sc", 0.0844, 0.6809, 0.9518], ["O", 0.7662, 0.9293, 0.8647], ["O", 0.9699, 0.0087, 0.2419], ["O", 0.0547, 0.5325, 0.8735], ["O", 0.7209, 0.5708, 0.1096], ["Sc", 0.7048, 0.5236, 0.4369], ["Ga", 0.3578, 0.0467, 0.9534], ["O", 0.2067, 0.741, 0.8249], ["O", 0.9221, 0.7703, 0.8999], ["O", 0.7016, 0.4, 0.8392], ["O", 0.0247, 0.6169, 0.3396], ["O", 0.1687, 0.2455, 0.6223], ["Sc", 0.8664, 0.2725, 0.8179], ["O", 0.7777, 0.216, 0.2026], ["Ga", 0.2099, 0.8975, 0.8103], ["Sc", 0.8802, 0.6591, 0.2006], ["O", 0.4341, 0.2842, 0.226], ["O", 0.4269, 0.6469, 0.8967], ["Sc", 0.0793, 0.4199, 0.6682], ["O", 0.2275, 0.8621, 0.3144], ["O", 0.2683, 0.4556, 0.7071], ["O", 0.8293, 0.1349, 0.4933], ["Sc", 0.2548, 0.2559, 0.1534], ["Sc", 0.9264, 0.9909, 0.42], ["O", 0.6541, 0.0286, 0.0925], ["O", 0.4801, 0.0407, 0.2601], ["Sc", 0.3071, 0.9903, 0.2134], ["O", 0.0379, 0.7513, 0.1337], ["Sc", 0.762, 0.7858, 0.4925], ["O", 0.2387, 0.0891, 0.0706], ["O", 0.6334, 0.458, 0.595], ["O", 0.2962, 0.7806, 0.5592], ["O", 0.5851, 0.0324, 0.6382], ["O", 0.8172, 0.9037, 0.6344], ["Sc", 0.2539, 0.6413, 0.6804], ["Ga", 0.6597, 0.9085, 0.7138], ["Sc", 0.1438, 0.2445, 0.4332], ["Ga", 0.5409, 0.6816, 0.7426], ["O", 0.0874, 0.6065, 0.6178], ["Ga", 0.9432, 0.1598, 0.1775], ["O", 0.4516, 0.4215, 0.8878], ["Sc", 0.426, 0.1827, 0.3867], ["O", 0.5834, 0.7642, 0.0797], ["O", 0.8063, 0.8202, 0.1264], ["O", 0.2239, 0.6233, 0.0741], ["Sc", 0.4474, 0.4183, 0.6186], ["Sc", 0.9656, 0.9034, 0.087], ["O", 0.9791, 0.2474, 0.3274], ["O", 0.6169, 0.1964, 0.4083], ["Sc", 0.0251, 0.4341, 0.3164], ["O", 0.9561, 0.4946, 0.1455], ["O", 0.3706, 0.9513, 0.8063]]}, "run_times": ["r²SCAN and HSE06 on the channel's crystal in our DFT code (8 atoms): 279 s on 16 vCPUs (AMD EPYC).", "melt and quench of the insulator on the channel with PET-MAD, 10 runs (250 atoms): 1,109 to 1,660 s each on 16 vCPUs (AMD EPYC).", "r²SCAN relaxation of the stack in our DFT code, 10 runs (250 atoms): 222 to 806 s each on 16 vCPUs (AMD EPYC, Intel Xeon).", "melt, quench and vibrations of the glass with PET-MAD, on its energy's gradient, 6 runs (110 atoms): 4,168 to 4,472 s each on 4 vCPUs (AMD EPYC).", "r²SCAN relaxation of the glass in our DFT code, 6 runs (110 atoms): 102 to 1,292 s each on 16 vCPUs (AMD EPYC, Intel Xeon).", "levels of the glass in our DFT code, once with HSE06 and twice with dielectric-dependent PBE0, 6 runs (110 atoms): 238 to 646 s each on 16 vCPUs (AMD EPYC, Intel Xeon)."]}